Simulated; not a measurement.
{"formula": "SnSeS", "space_group": "C2/m", "property": "band gap under pressure", "method": {"name": "r²SCAN+rVV10, from cells of slightly less and more volume with the shape and atoms relaxed, at 0 K", "program": "dft", "known_error": "In our tests of r²SCAN on nine mostly stiff crystals without moments, the gap's dE/d ln V was on average 1.0 eV from the measured one and its dE/dP 7 meV per GPa, though a soft crystal's error per GPa can be many times that."}, "notes": ["Its molecules, chains or layers are only weakly bound to one another, so the modulus, and any slope per GPa, is rough.", "The slopes leave out spin–orbit coupling, which can change them."], "caution": "The crystal's structure or ground state is in some doubt; see the notes after the results.", "values": {"gap_slope_with_pressure_meV_per_GPa": -118, "gap_slope_with_log_volume_eV": 2.81, "least_direct_gap_slope_with_log_volume_eV": 2.48, "hydrostatic_bulk_modulus_GPa": 23.7}, "structure": {"cell": {"a": 12.623, "b": 3.747, "c": 6.472, "beta": 100.68}, "sites": [["Sn", "4i", 0.2507, 0, 0.2469], ["Se", "4i", 0.3785, 0, 0.6308], ["S", "4i", 0.1337, 0, 0.876]], "relaxed_in": "r²SCAN+rVV10", "starting_structure": "a calculated one from the Alexandria database"}, "ground_state": {"method": "r²SCAN+rVV10", "program": "dft", "energy_above_hull_meV_per_atom": 9, "band_gap_eV": 0.77, "band_gap_with_spin_orbit_eV": 0.77, "magnetic_order": "none"}, "notes_on_the_results": {"notes": ["With 2% less and more volume (steps of 0.02 in ln V), and the shape and atoms relaxed, the pressure changes by +0.53 and −0.42 GPa, which is a bulk modulus of 23.7 GPa. Each 1% of volume changes a by 0.80%, b by 0.10% and c by 0.10%, and the angles too.", "The r²SCAN+rVV10 gap changes by −57 meV when squeezed and by +55 meV when stretched, so dE/d ln V is 2.81 eV and dE/dP is −118.2 meV per GPa.", "The least direct gap changes by −50 meV when squeezed and by +49 meV when stretched, so its dE/d ln V is 2.48 eV and its dE/dP is −104.7 meV per GPa.", "The remaining notes are on the crystal's structure and ground state.", "At its size, the gap in r²SCAN+rVV10 is typically 20 to 40% too narrow, by our tests, and can be under half the real one."]}, "run_times": {"this_property": ["r²SCAN+rVV10 relaxation in a fixed cell, 7 runs (6 atoms, 270 k-points): from 7 s (1 step) to 14 s (4 steps) on 16 vCPUs (AMD EPYC), summing to 74 s.", "r²SCAN+rVV10 single point with band energies, 3 runs (6 atoms, 160 k-points, bands at 44 k-points): 11 to 13 s each on 4 vCPUs (AMD EPYC), summing to 35 s.", "Together these used 22 vCPU-minutes."]}}